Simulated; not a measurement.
{"formula": "CrPoO2", "space_group": "R-3m", "property": "band gap", "method": {"name": "HSE06, without phonons or spin–orbit coupling", "program": "dft", "known_error": "In our tests HSE06 left no gap in two magnets that are measured to have one of about 1 eV or more."}, "notes": ["The calculation keeps the crystal's symmetry, so it could miss a gap that needs orbitals or charges to order, or atoms to pair.", "The remaining notes are on the crystal's structure and ground state.", "Nearly all the compounds of Po from which the hull is built are copies of like elements' compounds, so a missing competing phase is likelier than usual.", "r²SCAN+U can choose the wrong magnetic order, or give one to a crystal that really has none."], "caution": "The crystal's structure or ground state is in some doubt; see the notes after the results.", "structure": {"cell": {"a": 3.183, "c": 20.027}, "sites": [["Cr", "3a", 0, 0, 0], ["Po", "3b", 0, 0, 0.5], ["O", "6c", 0, 0, 0.3801]], "relaxed_in": "r²SCAN+U (U = 1 eV on Cr)", "starting_structure": "a guess, made by putting other elements into another crystal's structure, with its cell estimated from like compounds, by learned potentials and a fit to DFT's volumes"}, "values": {"band_gap_eV": 0.0, "sizes_of_the_largest_moments_within_atomic_spheres_μB": {"Cr": 2.59}}, "ground_state": {"method": "r²SCAN+U", "program": "dft", "energy_above_hull_meV_per_atom": 330, "band_gap_eV": 0.0, "band_gap_with_spin_orbit_eV": 0.0, "magnetic_order": "ferromagnetic"}, "notes_on_the_results": {"notes": ["Neither spin has a gap at the Fermi level in HSE06.", "The remaining notes are on the crystal's structure and ground state.", "One compound that might be among its lowest competing phases, CrPo₅O₈ (structure by analogy, space group P2_1/c, with 112 atoms in its primitive cell), went uncalculated, so the energy above the hull may be too low.", "The crystal comes out as a metal with its U, which suits insulators: a U favours moments, and an order of charges or orbitals that would open a gap can be missed.", "Spin–orbit coupling takes the ground state's density of states at the Fermi level from 0.34 to 0.26 per eV per atom."]}, "run_times": {"this_property": ["HSE06 single point with band energies, 2 runs (4 atoms, 432 k-points, bands at 9 k-points, spin-polarised): 45 to 51 s each on 16 vCPUs (Intel Xeon).", "PBEsol+U single point, 6 runs (4 atoms, 49 k-points, spin-polarised): 2 to 6 s each on 4 vCPUs (Intel Xeon), summing to 25 s.", "PBEsol+U search for the lowest filling of the orbitals (4 atoms, 49 k-points, spin-polarised, light settings): 3 s on 4 vCPUs (Intel Xeon).", "Together these used 27 vCPU-minutes."]}}